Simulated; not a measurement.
{"formula": "MgPtCu4", "space_group": "F-43m", "property": "optical response and colour of a metal", "method": {"name": "r²SCAN", "program": "dft", "known_error": "In our tests on 21 metals, its reflectance near 633 nm missed the measured one by 4 percentage points in the median, but by 19 to 28 in copper, TiN and AuAl₂, and in an earlier test by 38 in VN."}, "notes": ["The spectrum is that of independent particles, without local fields or spin–orbit coupling. The free electrons' damping isn't calculated, but taken as 0.1 eV. The transitions between bands are smeared by 0.1 eV, and their lifetimes, which would smooth peaks and dips, are left out.", "A reflectance is a flat surface's at normal incidence, and the colour is that of its mirror reflection in daylight. They and ε are means over polarisations. The film is free-standing and has that mean ε, and the sunlight is AM1.5G. The sphere is far smaller than the wavelength, and a value for a range is a mean over photon energy. The dip is the lowest clear local minimum from 390 to 750 nm, and its place is only rough.", "r²SCAN puts the filled d bands of Cu too high, so any transitions from them begin too low, in a true metal by some tenths of an eV.", "The lowest plasmon is taken as the first energy at which ε₁ rises through zero with an ε₂ under 2, or under 5 if that zero is sharp."], "structure": {"cell": {"a": 6.794}, "sites": [["Mg", "4a", 0, 0, 0], ["Pt", "4c", 0.25, 0.25, 0.25], ["Cu", "16e", 0.6249, 0.6249, 0.6249]], "relaxed_in": "r²SCAN", "starting_structure": "a calculated one from the Alexandria database"}, "values": {"unscreened_plasma_energy_of_free_electrons_eV": 5.71, "lowest_plasmon_eV": null, "interband_onset_eV": null, "reflectance_percent": {"450 nm": 63, "550 nm": 63, "633 nm": 62, "650 nm": 62}, "permittivity_at_633_nm": {"ε1": -7.3, "ε2": 23}, "dip_in_reflectance": {"wavelength_nm": 410, "reflectance_percent": 60}, "interband_ε2": {"0.5 eV": 84, "0.75 eV": 53, "1 eV": 30, "1.25 eV": 24, "1.5 eV": 23, "2 eV": 22, "3 eV": 12, "5 eV": 3.4}, "plasmonic_quality_−ε1/ε2_at_633_nm": 0.32, "colour_CIELAB": {"L*": 83, "a*": -1, "b*": 0, "C*": 1}, "sunlight_absorbed_by_an_opaque_piece_percent": 32, "daylight_through_a_10_nm_film_percent": 20, "absorption_of_a_small_sphere_in_water_um2_per_um3": {"400 to 700 nm": 15, "700 to 1350 nm": 4.9}, "mean_interband_ε2_from_800_to_2500_nm": 41}, "ground_state": {"method": "r²SCAN", "program": "dft", "energy_above_hull_meV_per_atom": 96, "magnetic_order": "none"}, "notes_on_the_results": {"notes": ["The mean ε₁ first rises through zero at 6.97 eV, but with an ε₂ of 2.7 that is too damped to count as a plasmon. With such a loss a zero counts only if its width is under a fifth of its energy, and this one's width is 3.60 eV. The mean ε has no plasmon up to 24 eV.", "Up to 8 eV, the mean ε₂ of the transitions between bands has local peaks of 90 at 0.6 eV and 4.3 at 5.3 eV. It is already over 1 at 0.3 eV, the lowest energy that is looked at, so no onset is given.", "Between 0.5 and 5 eV, a small sphere of it in water absorbs with its most prominent peak at 4.68 eV, where its cross-section for each volume is 142 μm² per μm³ and ε is −2.5 + 3.2i. The sphere's plasmon needs ε₁ near −3.5 and a small ε₂."]}, "run_times": {"this_property": ["r²SCAN single point with independent-particle optics (6 atoms, 9×9×9 k-mesh, 84 bands, k·p interpolation between the k-points): 46 s on 4 vCPUs (Intel Xeon)."]}}